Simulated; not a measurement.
{"formula": "SnSb", "space_group": "Fm-3m", "property": "Mössbauer parameters", "of": {"nucleus": "121Sb"}, "method": {"name": "r²SCAN+rVV10", "program": "dft", "known_error": "In our tests its isomer shifts missed 16 measured ones by 0.5 mm/s on average, and its quadrupole couplings missed 83 measured ones of various elements, three of them Sb's, by 10% in the median."}, "notes": ["The parameters are for atoms at rest.", "The isomer shift is against InSb, from the density at the nucleus by a straight line that is fitted to measured shifts. In our tests that line put InSb itself at +0.47 mm/s, and not at zero. How well it ranks similar crystals hasn't been tested.", "The values leave out spin–orbit coupling.", "The remaining notes are on the crystal's structure and ground state.", "A real form can lie above another if it is made at high pressure or temperature. DFT can also misrank two forms, as r²SCAN puts rutile above anatase, and hcp Co above bcc."], "values": {"sites": {"Sb": {"isomer_shift_mm_per_s": -1.33, "quadrupole_coupling_mm_per_s": 0}}}, "structure": {"cell": {"a": 6.104}, "sites": [["Sn", "4a", 0, 0, 0], ["Sb", "4b", 0.5, 0.5, 0.5]], "relaxed_in": "r²SCAN+rVV10", "starting_structure": "a calculated one from the Materials Project"}, "ground_state": {"method": "r²SCAN+rVV10", "program": "dft", "energy_above_hull_meV_per_atom": 6, "magnetic_order": "none"}, "notes_on_the_results": {"notes": ["By Löwdin's projections, Sb's valence shell holds 1.66 s and 3.34 p electrons. These counts move charge from anions to cations, so they compare only between sites with like neighbours, and to about 0.03 electron. In a few test crystals an s electron was worth about −19 mm/s of shift, and a p electron +1.", "The remaining notes are on the crystal's structure and ground state.", "The crystal lies 6 meV per atom above another structure of this formula, one built by analogy with a form of GeAs, in space group C2/m."]}, "run_times": {"this_property": ["r²SCAN+rVV10 single point with electric field gradients, 2 runs (2 atoms): 10 s (19×19×19 k-mesh) and 17 s (26×26×26 k-mesh) on 4 vCPUs (AMD EPYC).", "r²SCAN+rVV10 single point (2 atoms, 16×16×16 k-mesh): 6 s on 4 vCPUs (AMD EPYC).", "Together these used 2.2 vCPU-minutes."]}}